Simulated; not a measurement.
{"formula": "SrHfN2", "space_group": "R-3m", "property": "point defect", "of": {"defect": "interstitial H"}, "method": {"name": "r²SCAN supercell at one k-point, searched from several starting structures in PBEsol, corrected for its size, and set against HSE06's band edges", "program": "VASP 6.6.1, with our DFT code for the band edges and the permittivity, and pydefect 0.10.1 for the correction", "known_error": "Hydrogen's levels were 0.07 eV from measured ones on average in eight semiconductors; formation energies were 0.5 eV off for Schottky and Frenkel pairs, nearly all in halides, and a like calculation of neutral oxygen vacancies was 0.8 eV off."}, "notes": ["Charges from +1 to −1 were calculated, in a supercell of 64 atoms whose images lie 9.7 Å apart. There, at one mean-value k-point, away from Γ, VASP relaxed ten defect structures with PBEsol, and then, with r²SCAN, the best at each charge that the defect held. A relaxation stops, often at its first step in the second functional, once it is predicted to gain under 4 meV more in the first or 8 meV in the second, and that gain is counted. One that runs out of steps may have up to 50 meV left. The size correction (after Kumagai and Oba) uses a static permittivity of 39 to 143 by axis.", "H₂ is taken as no richer than at 1000 K and 1 bar, and all else is at 0 K.", "Only its likeliest places were calculated, so a lower one may have been missed. Only the nearest neighbours are listed, so longer bonds may be left out.", "The remaining notes are on the crystal's structure and ground state.", "A real form can lie above another if it is made at high pressure or temperature. DFT can also misrank two forms, as r²SCAN puts rutile above anatase, and hcp Co above bcc."], "caution": "The crystal's structure or ground state is in some doubt; see the notes after the results.", "values": {"host_band_gap_eV": 1.19, "stable_charges": [1, 0], "transition_levels": [{"charges": "+1/0", "above_valence_band_eV": 1.19, "below_conduction_band_eV": 0.0, "kind": "shallow donor"}], "formation_energy_with_fermi_level_at_valence_band_top_eV": {"+1": 0.01, "0": 1.2, "-1": 3.0}, "formation_energy_with_fermi_level_in_mid_gap_eV": 0.61, "growth_for_these_energies": {"favours_the_defect": "most", "chemical_potentials_from_elements_at_0_K_eV": {"H": -0.71}, "in_equilibrium_with": ["H₂ gas at 1000 K and 1 bar"]}}, "structure": {"cell": {"a": 3.341, "c": 17.712}, "sites": [["Sr", "3a", 0, 0, 0], ["Hf", "3b", 0, 0, 0.5], ["N", "6c", 0, 0, 0.2328]], "relaxed_in": "r²SCAN", "starting_structure": "a calculated one from the Materials Project"}, "ground_state": {"method": "r²SCAN", "program": "our DFT code", "energy_above_hull_meV_per_atom": 17, "magnetic_order": "none"}, "notes_on_the_results": {"notes": ["Aligned by the mean electrostatic potential, HSE06's valence-band top lies 0.45 eV below r²SCAN's, and its conduction-band bottom 0.09 eV above r²SCAN's, whose gap is 0.65 eV with the supercell's settings. These values leave out spin–orbit coupling, which narrows the ground state's gap by 0.04 eV. Unless it is said below, a deep level stays put while those edges move, so its depth changes by that edge's shift.", "The level (+1/0) is shallow: no deeper state of its electron was found by a search that began in PBEsol, and a hydrogen-like model with a calculated band mass of 0.29 free-electron masses binds it by under 0.01 eV. No negative state was found to be stable in the gap (though the crossing (+1/−1) lies only 0.31 eV inside the conduction band).", "At a charge of +1, it has 1 N at 1.02 Å.", "At a charge of −1 it or the atoms near it can rearrange, but the best such structure that was found misses being stable by 0.61 eV where it comes nearest: it has 1 Hf at 1.92 Å, 3 Sr at 2.13 Å and 3 N at 2.27 Å.", "The remaining notes are on the crystal's structure and ground state.", "The crystal lies 17 meV per atom above another structure of this formula, one from the Materials Project in space group P4/nmm.", "At its size, the gap in r²SCAN is typically 20 to 40% too narrow, by our tests, and can be under half the real one."]}, "run_times": {"this_property": ["Our DFT code, r²SCAN single point (4 atoms, 196 k-points): 7 s on 4 vCPUs (Intel Xeon).", "Our DFT code, HSE06 single point (4 atoms, 256 k-points): 21 s on 16 vCPUs (AMD EPYC).", "Our DFT code, r²SCAN single point with band energies (4 atoms, 432 k-points, bands at 4 k-points): 10 s on 4 vCPUs (Intel Xeon).", "Our DFT code, r²SCAN DFPT Γ-point phonons, permittivity and Born charges with their ground state (4 atoms, 400 k-points, 1,350-point k-mesh for the density and further k-points of its own for the field's response): 3.5 min on 4 vCPUs (AMD EPYC).", "pydefect, finite-size charge corrections, 10 runs: 2 to 3 s each on 4 vCPUs, summing to 22 s.", "Its runs, timed or not, include those on the perfect crystal, and any on an element, but not those behind its hull of competing phases."]}}